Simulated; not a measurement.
{"formula": "KTi2H2F11", "space_group": "P-1", "property": "orbital make-up of the electronic states", "method": {"name": "r²SCAN, with Löwdin's projections of the states", "program": "our DFT code", "known_error": "In our tests on 61 crystals, our DFT code and VASP agreed within 0.05 eV on a centre and 1 point on a share nine times in ten, but another choice of orbitals often changes a share by 10 to 60% of itself, and typically moves a centre by 0.1 eV, or by 0.3 for an early metal's d and 0.7 for a metal's p."}, "notes": ["Our DFT code projects the states on free atoms' orbitals, made orthogonal by Löwdin's method, and our own script averages over energy, so counts and shares are approximate.", "A shell's centre is the mean energy of the middle 80% of its filled states, over all its element's atoms, and its marks are the means around their 10% and 90% points. Its count includes its share of the bonds, so a formally empty shell has one too.", "What a shell has below the lowest energy that is counted, as in the 2s bands of N, O and F, is left out, so its count can be short.", "Energies are from the valence-band top, and states are counted down to −12 eV, or −17 for K 3p. A shell may have gaps between its marks, so its centre is a mean and needn't be a level. Weight in a distant band can pull a mark far out, and the centre too.", "The shares of the highest filled and the lowest empty state are means over any states that are degenerate with them. Those within 0.3 eV can differ, since a flatter band nearby can outweigh that state.", "The rest of the states lies in shells that aren't named, such as most elements' outer s, or in no orbital, as between the atoms. Most metals' empty p shells aren't projected on, so their neighbours' counts and shares take in part of that weight.", "The remaining notes are on the crystal's structure and ground state.", "The gap of a halide in r²SCAN is typically 25 to 35% too narrow, by our tests."], "structure": {"cell": {"a": 10.143, "b": 10.292, "c": 10.597, "alpha": 79.69, "beta": 65.08, "gamma": 61.03}, "sites": [["K", "2i", 0.1777, 0.086, 0.453], ["K", "2i", 0.2615, 0.1598, 0.793], ["Ti", "2i", 0.1945, 0.5932, 0.8903], ["Ti", "2i", 0.1979, 0.8519, 0.1215], ["Ti", "2i", 0.3485, 0.2508, 0.1156], ["Ti", "2i", 0.3581, 0.5034, 0.3431], ["H", "2i", 0.138, 0.3984, 0.5597], ["H", "2i", 0.126, 0.8171, 0.6441], ["H", "2i", 0.4302, 0.8507, 0.6018], ["H", "2i", 0.4416, 0.7366, 0.3833], ["F", "2i", -0.0095, 0.8955, 0.2321], ["F", "2i", 0.017, 0.3461, 0.0076], ["F", "2i", 0.1018, 0.8627, 0.5649], ["F", "2i", 0.1415, 0.306, 0.5963], ["F", "2i", 0.1489, 0.2844, 0.2394], ["F", "2i", 0.1584, 0.5351, 0.4763], ["F", "2i", 0.1638, 0.9837, 0.991], ["F", "2i", 0.1705, 0.7471, 0.7723], ["F", "2i", 0.1999, 0.7065, 0.0192], ["F", "2i", 0.2223, 0.9563, 0.2193], ["F", "2i", 0.2266, 0.4657, 0.7745], ["F", "2i", 0.2556, 0.4298, 0.0142], ["F", "2i", 0.2623, 0.6793, 0.2487], ["F", "2i", 0.3345, 0.4027, 0.2228], ["F", "2i", 0.3663, 0.1397, 0.9939], ["F", "2i", 0.3622, 0.9548, 0.6086], ["F", "2i", 0.3965, 0.6056, 0.4343], ["F", "2i", 0.4344, 0.5312, 0.8083], ["F", "2i", 0.4371, 0.7554, 0.0093], ["F", "2i", 0.4486, 0.109, 0.2164], ["F", "2i", 0.4604, 0.3233, 0.4109], ["F", "2i", 0.4599, 0.821, 0.3512]], "relaxed_in": "r²SCAN", "starting_structure": "a calculated one from the Materials Project"}, "values": {"filled_shells": {"K 3p": {"electrons_per_atom": 6.0, "centre_eV": -8.21, "lower_mark_eV": -8.3, "upper_mark_eV": -8.1}, "Ti 3d": {"electrons_per_atom": 1.7, "centre_eV": -2.47, "lower_mark_eV": -3.6, "upper_mark_eV": -1.4}, "H 1s": {"electrons_per_atom": 0.2, "centre_eV": -4.67, "lower_mark_eV": -4.8, "upper_mark_eV": -4.5}, "F 2p": {"electrons_per_atom": 5.5, "centre_eV": -1.36, "lower_mark_eV": -3.5, "upper_mark_eV": -0.3}}, "shares_within_0.3_eV_of_the_valence_band_top_percent": {"F 2p": 99}, "shares_within_0.3_eV_of_the_conduction_band_bottom_percent": {"Ti 3d": 83, "F 2p": 15, "the rest": 2}, "shares_of_the_highest_filled_state_percent": {"F 2p": 100}, "shares_of_the_lowest_empty_state_percent": {"Ti 3d": 84, "F 2p": 14, "the rest": 2}}, "ground_state": {"method": "r²SCAN", "program": "our DFT code", "energy_above_hull_meV_per_atom": 0, "magnetic_order": "none"}, "notes_on_the_results": {"notes": ["The highest energy at which K 3p holds most of the states is −8.08 eV, and the next band begins 3.25 eV above that."]}, "run_times": {"this_property": ["Our DFT code, r²SCAN single point with density of states (64 atoms, 3×3×3 k-mesh, 294-point k-mesh for the density of states): 21 min on 16 vCPUs (AMD EPYC)."]}}